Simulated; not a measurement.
{"formula": "Ni2Sc2O7", "space_group": "Fd-3m", "property": "doping limits", "method": {"name": "r²SCAN supercells of the charged native defects, at one k-point, corrected for their size, and set against HSE06's band edges", "program": "VASP 6.6.1, with our DFT code for the band edges and the permittivity, and pydefect 0.10.1 for the correction", "known_error": "Where two crystals' limits differed by 0.75 eV or more, the one with the lower value had reached the higher measured carrier density in 26 of 26 p-type pairs, mostly against three oxides, and 36 of 47 n-type ones, and in wide gaps the limits can be too hopeful by 0.7 eV or more."}, "notes": ["A limit is the Fermi level at which the first of these native defects costs nothing, and says nothing of whether a dopant dissolves or is shallow."], "caution": "Some of these results are doubtful; see the notes after them.", "values": {"host_band_gap_eV": 2.0, "p_type_limit_above_valence_band_eV": 0.49, "n_type_limit_below_conduction_band_eV": -0.82, "growth_for_these_limits": "the one that needs the least gas", "are_only_lower_bounds": true}, "structure": {"origin_choice": 2, "cell": {"a": 9.449}, "sites": [["Ni", "16c", 0, 0, 0], ["Sc", "16d", 0.5, 0.5, 0.5], ["O", "8b", 0.375, 0.375, 0.375], ["O", "48f", 0.335, 0.125, 0.125]], "relaxed_in": "r²SCAN", "starting_structure": "a guess, made by putting other elements into another crystal's structure, and relaxing or resizing it with learned potentials"}, "ground_state": {"method": "r²SCAN", "program": "our DFT code", "energy_above_hull_meV_per_atom": 0, "magnetic_order": "none"}, "notes_on_the_results": {"notes": ["The limits are from vacancies of Ni, Sc and O; interstitial Ni, Sc and O; the antisites O on Ni, O on Sc, Ni on O, Ni on Sc, Sc on O and Sc on Ni. Net charges are in brackets, with any spin. With its electrons paired, each is taken at its usual charges, or, if it has none, at growing charges of both signs, up to one that is too great for it, and beyond 4 only as far as its ions' full charges lead. Unpaired electrons are tried where one of those states has a level for them. A listed state needn't be the defect's stable one anywhere in the gap, and at a high charge may include carriers that the host traps beside it. High spins are tried on an added Ni atom, but seldom on those around a defect. The supercell has 88 atoms, and its images lie 9.4 Å apart. There, at one mean-value k-point, away from Γ, VASP relaxed 113 defect structures with PBEsol, and then, with r²SCAN, each defect's best at each charge that it held. A relaxation stops, often at its first step in the second functional, once it is predicted to gain under 4 meV more in the first or 8 meV in the second, and that gain is counted. One that runs out of steps may have up to 50 meV left. The size correction (after Kumagai and Oba) uses a static permittivity of 22.", "Aligned by the mean electrostatic potential, HSE06's valence-band top lies 0.70 eV below r²SCAN's, and its conduction-band bottom 0.39 eV above r²SCAN's, whose gap is 0.91 eV with the supercell's settings. The chemical potentials are bounded by the crystal's competing phases, calculated in our DFT code with r²SCAN at 0 K, and by O₂ at 1000 K and 1 bar, with free energies from CODATA and the NIST-JANAF tables. Any lower form of its own formula is ignored.", "p-type limit: 0.49 eV, counted from the valence-band top into the gap. With the Fermi level there, the O vacancy (2+) costs nothing. This is with chemical potentials, counted from the elements at 0 K, of −2.17 eV for Ni, −9.13 eV for Sc and −0.34 eV for O, in equilibrium with solid Sc₂O₃ from the Materials Project and solid Ni₃O₄ (structure by analogy). By these energies the crystal can't form from O₂ at 1000 K and 1 bar (−1.10 eV for O), so the growth that needs the least of that gas is taken, whether or not it is the best. For p-type doping it is usually the worst. The limit depends on how stable solid Ni₃O₄ really is, for which only a predicted structure was used.", "In that growth, with the Fermi level at the valence-band top, the formation energies, in the order in which the donors would pin it, are −0.99 eV for the O vacancy (2+), −0.65 eV for Ni on O (4+), −0.51 eV for interstitial Ni (4+), −0.18 eV for interstitial Ni (3+, spin 3/2), −0.03 eV for the O vacancy (+, spin 1/2), −0.07 eV for Ni on O (6+), 0.23 eV for Ni on O (3+, spin 1/2), 0.99 eV for Sc on O (5+), 0.89 eV for interstitial Sc (3+), 1.47 eV for Sc on O (4+, spin 1/2), 0.55 eV for Ni on Sc (+, spin 1), 1.34 eV for Ni on O (2+, spin 1), 2.21 eV for Sc on O (3+, spin 1), 4.10 eV for Sc on O (2+, spin 1/2), 4.20 eV for O on Sc (2+, spin 3/2), 4.71 eV for O on Ni (2+, spin 1), 3.10 eV for Ni on O (+, spin 1/2), 5.49 eV for O on Sc (+), 5.89 eV for O on Ni (+, spin 1/2) and 7.20 eV for Sc on O (+). Where a defect costs more at a greater charge, by these energies it never takes that charge with the Fermi level in the gap. Around the O vacancy (2+), its 2 nearest Ni (at first 1.85 Å away) move about 0.1 Å outwards.", "n-type limit: −0.82 eV, counted from the conduction-band bottom into the gap, and so inside the band. Only with the Fermi level there would the Sc vacancy (3−) cost nothing. This is in the same growth. The limit depends on how stable solid Ni₃O₄ really is, for which only a predicted structure was used.", "In that growth, with the Fermi level at the conduction-band bottom, the formation energies, in the order in which the acceptors would pin it, are 2.46 eV for the Sc vacancy (3−), 4.56 eV for the Ni vacancy (4−), 1.54 eV for Sc on Ni (−), 4.71 eV for O on Sc (3−), 3.14 eV for the Sc vacancy (2−, spin 1/2), 4.89 eV for the Ni vacancy (3−, spin 1/2), 5.35 eV for O on Sc (2−, spin 1/2), 5.95 eV for O on Ni (2−), 3.92 eV for interstitial O (−, spin 1/2), 4.97 eV for O on Sc (−) and 6.10 eV for O on Ni (−, spin 1/2). Where a defect costs more at a greater charge, by these energies it never takes that charge with the Fermi level in the gap. For interstitial O (2−) there is only a rough estimate from PBEsol, by which it would pin the Fermi level later. Around the Sc vacancy (3−), its 8 nearest O (at first 2.05 to 2.29 Å away) move about 0.1 Å outwards.", "The O vacancy (3+), O on Ni (4+), O on Ni (3+), O on Sc (3+) and Ni on Sc (2+) are left out, since each doesn't hold that charge here, and takes electrons from the valence band or from distant atoms. O on Ni (4−), O on Ni (3−), O on Sc (5−), O on Sc (4−), Ni on O (2−), Ni on O (−) and Sc on O (−) are left out, since each doesn't hold that charge here, and gives electrons to the conduction band or to distant atoms. Whether a defect holds a charge was tested only in PBEsol or r²SCAN, so a state that is left out might be held with the Fermi level between r²SCAN's band edge and HSE06's. Both limits lie beyond r²SCAN's own band edges, so such a state could pin the Fermi level sooner. A hole or an electron in a wide orbital that is made of a band's own states is taken to move with that band's edge from r²SCAN to HSE06. The formation energies above include that change, which is 0.39 eV for Ni on O (+, spin 1/2) and 0.39 eV for Sc on O (2+, spin 1/2). Far inside a band, a charge state that wasn't calculated can form first. So may one that the defect doesn't hold at the band's edge. Such a limit can therefore be too hopeful, by up to about 1 eV.", "A separate study of Ni on Sc found a state at a charge of −1 that isn't counted here. In the same growth it would put the n-type limit at −0.66 eV, so the one that is given may be too hopeful.", "The remaining notes are on the crystal's structure and ground state.", "At its size, the gap in r²SCAN is typically 20 to 40% too narrow, by our tests, and can be under half the real one."]}, "run_times": {"this_property": ["Our DFT code, r²SCAN single point (22 atoms, 4×4×4 k-mesh): 8 s on 4 vCPUs (Intel Xeon).", "Our DFT code, HSE06 single point (22 atoms, 4×4×4 k-mesh): 49 s on 16 vCPUs (Intel Xeon).", "Our DFT code, r²SCAN single point with band energies (22 atoms, 5×5×5 k-mesh, bands at 4 k-points): 10 s on 4 vCPUs (Intel Xeon).", "Our DFT code, r²SCAN DFPT Γ-point phonons, permittivity and Born charges with their ground state (22 atoms, 5×5×5 k-mesh, further k-points of its own for the field's response): 97 s on 16 vCPUs (Intel Xeon).", "pydefect, finite-size charge corrections, 158 runs: 2 to 7 s each on 4 vCPUs, summing to 5.9 min.", "Its runs, timed or not, include those on the perfect crystal, and any on an element, but not those behind its hull of competing phases."]}}